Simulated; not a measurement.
{"formula": "Mn3ClF5", "space_group": "Cmmm", "property": "effective masses", "method": {"name": "r²SCAN+U without spin–orbit coupling or phonons, as the bare bands' conductivity masses, averaged over each edge's carriers at 300 K", "program": "The DFT code and BoltzTraP2 26.3.1", "known_error": "We have no test on magnets, whose masses depend strongly on the functional and the U."}, "notes": ["A carrier's mass is the harmonic mean over directions.", "The distance to the next band is the least at one k-point, among the states within 0.1 eV of the edge.", "A density-of-states mass is that of one band with both spins which would hold as many carriers.", "The moments are held in their order, which a real crystal may have lost at 300 K. Another order, even of nearly the same energy, can halve or double a heavy mass.", "Values are capped at 50 mₑ. A heavier mass is only rough, and the interpolation's noise can make it far too light.", "These masses can depend strongly on the U, and with the same U two codes differed by a quarter in one of our tests. Real carriers in such a crystal may hop as small polarons, which are left out.", "Coordinates of k are in the reciprocal axes of the conventional cell.", "The remaining notes are on the crystal's structure and ground state.", "In our tests on five chlorides and bromides, the gap in r²SCAN with a U was up to 1.5 eV too narrow. We have tested no fluoride, whose gap may be several eV too narrow.", "r²SCAN+U can choose the wrong magnetic order, or give one to a crystal that really has none."], "structure": {"cell": {"a": 6.804, "b": 22.372, "c": 3.399}, "sites": [["Mn", "2a", 0, 0, 0], ["Mn", "2c", 0.5, 0, 0.5], ["Mn", "4i", 0, 0.3403, 0], ["Mn", "4j", 0, 0.1891, 0.5], ["Cl", "4i", 0, 0.1075, 0], ["F", "4h", 0.1969, 0, 0.5], ["F", "4i", 0, 0.2433, 0], ["F", "4i", 0, 0.4364, 0], ["F", "8q", 0.19, 0.3259, 0.5]], "relaxed_in": "r²SCAN+U (U = 1.7 eV on Mn)", "starting_structure": "a calculated one from the Alexandria database"}, "values": {"electron_mass_mₑ": 0.51, "electron_masses_by_direction_mₑ": {"along b": 0.48, "along a": 0.52, "along c": 0.53}, "electron_density_of_states_mass_mₑ": 0.32, "effective_density_of_conduction_states_at_300_K_per_cm3": 4.6e+18, "conduction_bottom_at": "Γ", "distance_to_the_next_conduction_band_of_its_spin_eV": 0.95, "distance_to_the_conduction_bottom_of_the_other_spin_eV": 0.09, "hole_mass_mₑ": 2.1, "hole_masses_by_direction_mₑ": {"along c": 0.69, "along b": "over 50", "along a": "over 50"}, "hole_density_of_states_mass_mₑ": 4.5, "effective_density_of_valence_states_at_300_K_per_cm3": 2.4e+20, "valence_top_at": "zone-boundary point k = (0, 1, 0)", "distance_to_the_next_valence_band_of_its_spin_eV": 0.04, "distance_to_the_valence_top_of_the_other_spin_eV": 0.4}, "ground_state": {"method": "r²SCAN+U", "program": "dft", "energy_above_hull_meV_per_atom": 37, "magnetic_order": "ferrimagnetic"}, "notes_on_the_results": {"notes": ["Holes, whose edge lies at the zone-boundary point k = (0, 1, 0): 0.69 mₑ along c, 570 along b and 5200 along a, with a harmonic mean of 2.08. Their density-of-states mass, that of one band with both spins which would hold as many carriers as all their valleys do, is 4.55 mₑ. At the edge's own wavevector, the next band of its spin lies 0.06 eV lower. Among the states within 0.1 eV of the edge, that vertical distance falls to about 0.04 eV. The other spin's edge lies about 0.40 eV lower."]}, "run_times": {"this_property": ["r²SCAN+U single point with band energies, 6 runs (18 atoms, 144 k-points, spin-polarised): from 15 s (bands at 1 k-point) to 99 s (bands at 320 k-points) on 16 vCPUs (Intel Xeon), summing to 6.2 min.", "BoltzTraP2, band interpolation and Boltzmann transport (18 atoms, 7 bands, 383 irreducible k-points): 5 s on 4 vCPUs (Intel Xeon).", "Together these used 99 vCPU-minutes."]}}